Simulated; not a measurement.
{"formula": "Ca3Al2As4", "space_group": "Pnnm", "property": "phonon spectrum", "method": {"name": "harmonic phonons by finite displacements in r²SCAN", "program": "The DFT code for the forces and phonopy 4.13 for the interpolation, with our own scripts for the force constants and sums", "known_error": "In our tests of r²SCAN on insulators without moments, the highest optical frequency at Γ, without any longitudinal shift, was typically 1.3% from the measured one (91 crystals) and the entropy at 298 K 1.2% (62), with nine in ten within about 6 and 4%, but one soft polar mode was 30% too low."}, "notes": ["The force constants are from frozen waves at 8 distinct wavevectors, on a superlattice that is at least 8 Å across.", "The LO–TO splitting is from Born charges and ε∞ found by perturbation theory with r²SCAN.", "The optical frequencies at Γ are without the shift of the longitudinal modes.", "On a superlattice under 10 Å across the displacements may be off by 5% or more, since it has few of the long waves on which they rest.", "The sums over the modes are given whether or not the crystal survives to each temperature, and leave out anharmonicity and thermal expansion.", "An instability between the calculated wavevectors could be missed, as could a weak one to a uniform strain.", "The Debye temperature is that of a Debye spectrum with the same mean frequency, and can lie far from the usual one, which rests on the sound waves.", "The dispersion's lines are in the reciprocal axes of the conventional cell, and run from Γ up to the wave that doubles the primitive cell. A point with * is interpolated, which is least sure for the lowest branches, and can make a real mode imaginary. At ζ = 0 the longitudinal modes have their shift for that direction. On a superlattice under 10 Å across, a low mode with * can be off by half or more, as one was in our test of HfVGe.", "Wavevectors q are in the reciprocal axes of the conventional cell.", "The remaining notes are on the crystal's structure and ground state.", "The gap in r²SCAN is typically 20 to 30% too narrow, by our tests."], "values": {"has_imaginary_modes": false, "highest_frequency_cm-1": 372, "optical_frequencies_at_gamma_cm-1": [47, 71, 73, 79, 86, 98, 98, 103, 110, 112, 116, 117, 120, 125, 125, 127, 129, 131, 138, 142, 158, 166, 168, 171, 174, 177, 181, 185, 186, 187, 191, 211, 214, 216, 216, 216, 241, 242, 253, 253, 255, 259, 260, 301, 306, 329, 344, 356, 358, 362, 365], "highest_longitudinal_frequency_at_gamma_cm-1": 368, "frequencies_at_zone_boundary_cm-1": {"q = (0, 1/2, 0)": [29, 29, 39, 39, 57, 57, 87, 87, 101, 101, 106, 106, 107, 107, 116, 116, 127, 127, 130, 130, 134, 134, 155, 155, 167, 167, 174, 174, 178, 178, 187, 187, 190, 190, 214, 214, 216, 216, 238, 238, 253, 253, 255, 255, 260, 260, 304, 304, 346, 346, 357, 357, 365, 365], "q = (1/2, 0, 0)": [40, 40, 66, 66, 71, 71, 79, 79, 93, 93, 100, 100, 121, 121, 122, 122, 134, 134, 134, 134, 142, 142, 146, 146, 165, 165, 174, 174, 179, 179, 188, 188, 191, 191, 205, 205, 215, 215, 221, 221, 254, 254, 258, 258, 258, 258, 307, 307, 337, 337, 369, 369, 372, 372], "q = (1/2, 1/2, 0)": [41, 41, 66, 66, 76, 76, 83, 83, 91, 91, 103, 103, 105, 105, 127, 127, 133, 133, 134, 134, 144, 144, 144, 144, 168, 168, 174, 174, 182, 182, 188, 188, 188, 188, 206, 206, 215, 215, 219, 219, 254, 254, 258, 258, 259, 259, 307, 307, 336, 336, 369, 369, 372, 372], "q = (1/2, 0, 1/2)": [73, 73, 81, 81, 85, 85, 107, 107, 112, 112, 128, 128, 130, 130, 135, 135, 139, 139, 152, 152, 154, 154, 155, 155, 159, 159, 168, 168, 185, 185, 188, 188, 204, 204, 216, 216, 219, 219, 231, 231, 236, 236, 282, 282, 287, 287, 301, 301, 305, 305, 326, 326, 366, 366], "q = (1/2, 1/2, 1/2)": [73, 73, 81, 81, 84, 84, 107, 107, 111, 111, 124, 124, 133, 133, 142, 142, 144, 144, 145, 145, 146, 146, 155, 155, 162, 162, 170, 170, 180, 180, 197, 197, 199, 199, 217, 217, 218, 218, 234, 234, 235, 235, 282, 282, 287, 287, 301, 301, 306, 306, 327, 327, 366, 366], "q = (0, 1/2, 1/2)": [95, 95, 98, 98, 105, 105, 107, 107, 118, 118, 122, 122, 125, 125, 129, 129, 130, 130, 141, 141, 147, 147, 157, 157, 163, 163, 167, 167, 189, 189, 190, 190, 201, 201, 210, 210, 218, 218, 233, 233, 239, 239, 279, 279, 287, 287, 288, 288, 312, 312, 327, 327, 351, 351], "q = (0, 0, 1/2)": [95, 95, 98, 98, 105, 105, 108, 108, 116, 116, 121, 121, 122, 122, 130, 130, 136, 136, 140, 140, 142, 142, 163, 163, 164, 164, 167, 167, 177, 177, 196, 196, 204, 204, 211, 211, 214, 214, 233, 233, 239, 239, 279, 279, 287, 287, 289, 289, 312, 312, 327, 327, 351, 351]}, "dispersion_cm-1": {"(ζ, 0, 0)": {"ζ = 0": [0, 0, 0, 47, 71, 73, 79, 92, 98, 98, 103, 112, 116, 117, 119, 120, 125, 127, 127, 129, 131, 138, 142, 158, 166, 168, 171, 177, 181, 185, 186, 187, 191, 191, 211, 215, 216, 216, 216, 242, 253, 253, 255, 256, 259, 260, 301, 306, 329, 356, 358, 358, 362, 368], "ζ = 1/4*": [33, 39, 39, 51, 61, 78, 84, 87, 88, 93, 104, 114, 114, 120, 120, 123, 126, 128, 132, 134, 136, 138, 142, 156, 164, 170, 172, 172, 176, 182, 187, 187, 192, 194, 210, 212, 216, 216, 218, 225, 253, 254, 256, 258, 259, 261, 304, 305, 331, 345, 365, 366, 367, 368], "ζ = 1/2": [40, 40, 66, 66, 71, 71, 79, 79, 93, 93, 100, 100, 121, 121, 122, 122, 134, 134, 134, 134, 142, 142, 146, 146, 165, 165, 174, 174, 179, 179, 188, 188, 191, 191, 205, 205, 215, 215, 221, 221, 254, 254, 258, 258, 258, 258, 307, 307, 337, 337, 369, 369, 372, 372]}, "(0, ζ, 0)": {"ζ = 0": [0, 0, 0, 47, 71, 73, 79, 86, 98, 98, 103, 110, 112, 116, 117, 120, 125, 125, 127, 129, 131, 138, 142, 158, 166, 170, 171, 174, 177, 185, 186, 186, 187, 191, 211, 216, 216, 216, 236, 241, 253, 253, 255, 256, 259, 260, 301, 306, 344, 347, 356, 358, 365, 366], "ζ = 1/4*": [15, 20, 29, 41, 57, 78, 78, 90, 98, 100, 101, 107, 109, 115, 116, 119, 125, 127, 127, 131, 132, 138, 144, 162, 163, 169, 172, 175, 176, 182, 186, 187, 187, 192, 212, 215, 216, 216, 237, 240, 253, 253, 254, 256, 259, 260, 302, 305, 345, 346, 356, 357, 365, 366], "ζ = 1/2": [29, 29, 39, 39, 57, 57, 87, 87, 101, 101, 106, 106, 107, 107, 116, 116, 127, 127, 130, 130, 134, 134, 155, 155, 167, 167, 174, 174, 178, 178, 187, 187, 190, 190, 214, 214, 216, 216, 238, 238, 253, 253, 255, 255, 260, 260, 304, 304, 346, 346, 357, 357, 365, 365]}, "(0, 0, ζ)": {"ζ = 0": [0, 0, 0, 47, 71, 73, 79, 86, 98, 98, 103, 110, 112, 116, 117, 120, 125, 125, 127, 129, 131, 138, 142, 158, 166, 168, 174, 174, 177, 181, 185, 186, 187, 191, 211, 215, 216, 216, 225, 241, 242, 253, 253, 255, 260, 301, 306, 312, 329, 344, 356, 358, 362, 365], "ζ = 1/4*": [64, 66, 71, 78, 85, 86, 98, 104, 106, 115, 115, 117, 121, 122, 124, 126, 132, 134, 134, 139, 145, 152, 158, 159, 159, 165, 168, 170, 171, 180, 194, 195, 196, 197, 204, 205, 213, 213, 233, 235, 236, 237, 271, 279, 279, 302, 305, 307, 308, 312, 342, 342, 354, 357], "ζ = 1/2": [95, 95, 98, 98, 105, 105, 108, 108, 116, 116, 121, 121, 122, 122, 130, 130, 136, 136, 140, 140, 142, 142, 163, 163, 164, 164, 167, 167, 177, 177, 196, 196, 204, 204, 211, 211, 214, 214, 233, 233, 239, 239, 279, 279, 287, 287, 289, 289, 312, 312, 327, 327, 351, 351]}}, "density_of_states": {"bin_width_cm-1": 20, "percent_of_modes": [0, 1, 2, 4, 6, 10, 13, 8, 10, 8, 9, 6, 2, 3, 5, 5, 3, 3, 3]}, "mean_frequency_cm-1": 186, "mean_frequency_by_element_cm-1": {"Ca": 171, "Al": 277, "As": 153}, "debye_temperature_of_the_mean_frequency_K": 358, "widest_gap_cm-1": 0, "zero_point_energy_meV_per_atom": 34.7, "vibrational_free_energy_meV_per_atom": {"50 K": 34, "100 K": 31, "200 K": 14, "298 K": -14, "600 K": -140, "1000 K": -368}, "vibrational_entropy_J_per_K_mol_atoms": {"50 K": 2.7, "100 K": 9.8, "200 K": 22.4, "298 K": 31.3, "600 K": 48.0, "1000 K": 60.6}, "isochoric_heat_capacity_J_per_K_mol_atoms": {"50 K": 6.1, "100 K": 14.5, "200 K": 21.2, "298 K": 23.1, "600 K": 24.5, "1000 K": 24.8}, "isochoric_specific_heat_at_298_K_J_per_g_K": 0.438, "mean_on_site_force_constant_N_per_m": {"Ca": 77, "Al": 133, "As": 122}, "rms_displacement_along_one_axis_at_298_K_Å": {"Ca": 0.108, "Al": 0.091, "As": 0.09}, "rms_displacement_along_one_axis_at_0_K_Å": {"Ca": 0.054, "Al": 0.052, "As": 0.042}, "rms_displacement_by_axis_at_298_K_Å": {"Ca": {"a": 0.129, "b": 0.098, "c": 0.092}, "Al": {"a": 0.097, "b": 0.087, "c": 0.09}, "As": {"a": 0.104, "b": 0.084, "c": 0.082}}}, "structure": {"cell": {"a": 6.719, "b": 15.662, "c": 4.123}, "sites": [["Ca", "2a", 0, 0, 0], ["Ca", "4g", 0.2898, 0.1995, 0], ["Al", "4g", 0.1247, 0.4177, 0], ["As", "4g", 0.2387, 0.5679, 0], ["As", "4g", 0.2556, 0.8376, 0]], "relaxed_in": "r²SCAN", "starting_structure": "a calculated one from the Alexandria database"}, "ground_state": {"method": "r²SCAN", "program": "dft", "energy_above_hull_meV_per_atom": 0, "magnetic_order": "none"}, "notes_on_the_results": {"notes": ["The zone's boundary is listed only where a wave doubles the cell. The softest mode there has 65% of its kinetic energy on As, 23% on Ca and 12% on Al, and moves the atoms mostly along a.", "The spectrum has no gap wider than 6 cm⁻¹."]}, "run_times": {"this_property": ["r²SCAN single point (18 atoms, 64 k-points): 43 s on 4 vCPUs (AMD EPYC).", "r²SCAN single point, 78 runs: from 8 s (18 atoms, 64 k-points) to 44 s (36 atoms, 32 k-points) on 16 vCPUs (AMD EPYC), summing to 34 min.", "r²SCAN DFPT permittivity and Born charges with their ground state (18 atoms, 48 k-points, 416-point k-mesh for the density and further k-points of its own for the field's response): 3.2 min on 16 vCPUs (AMD EPYC).", "phonopy, phonon spectrum and thermal properties from given force constants (18 atoms): 2 s on 4 vCPUs (AMD EPYC).", "phonopy, phonon density of states from given force constants (18 atoms): 1 s on 4 vCPUs (AMD EPYC).", "phonopy, phonon dispersion from given force constants (18 atoms): 2 s on 4 vCPUs (AMD EPYC).", "Together these used 9.9 vCPU-hours."]}}